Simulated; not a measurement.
{"formula": "Ba2InSbAs", "space_group": "P2_1/m", "property": "orbital make-up of the electronic states", "method": {"name": "r²SCAN+rVV10, with Löwdin's projections of the states", "program": "our DFT code", "known_error": "In our tests on 61 crystals, our DFT code and VASP agreed within 0.05 eV on a centre and 1 point on a share nine times in ten, but another choice of orbitals often changes a share by 10 to 60% of itself, and typically moves a centre by 0.1 eV, or by 0.3 for an early metal's d and 0.7 for a metal's p."}, "notes": ["Our DFT code projects the states on free atoms' orbitals, made orthogonal by Löwdin's method, and our own script averages over energy, so counts and shares are approximate.", "A shell's centre is the mean energy of the middle 80% of its filled states, over all its element's atoms, and its marks are the means around their 10% and 90% points. Its count includes its share of the bonds, so a formally empty shell has one too.", "Energies are from the Fermi level, and states are counted down to −17 eV. A shell may have gaps between its marks, so its centre is a mean and needn't be a level. Weight in a distant band can pull a mark far out, and the centre too.", "Densities of states are of both spins, and are converged to about 5%, except beside narrow peaks and in dips. Those at the Fermi level are averaged over about 0.1 eV, so beside a steep edge they take in its tail.", "The rest of the states lies in shells that aren't named, such as most elements' outer s, or in no orbital, as between the atoms. Most metals' empty p shells aren't projected on, so their neighbours' counts and shares take in part of that weight.", "The empty d shell of Ba is projected on for the shares, and not for the counts.", "The d shell of Ba is wide enough to take in part of the neighbours' states, so its weight at the Fermi level can be too high.", "These states are calculated without spin–orbit coupling, which would split Ba 5p, In 5p and Sb 5p."], "values": {"filled_shells": {"Ba 5p": {"electrons_per_atom": 6.0, "centre_eV": -13.65, "lower_mark_eV": -13.9, "upper_mark_eV": -13.2}, "In 5s": {"electrons_per_atom": 1.3, "centre_eV": -5.41, "lower_mark_eV": -9.7, "upper_mark_eV": -2.1}, "In 5p": {"electrons_per_atom": 2.0, "centre_eV": null, "lower_mark_eV": null, "upper_mark_eV": -0.5}, "Sb 5s": {"electrons_per_atom": 1.7, "centre_eV": -8.91, "lower_mark_eV": -9.4, "upper_mark_eV": -6.4}, "Sb 5p": {"electrons_per_atom": 4.2, "centre_eV": -1.91, "lower_mark_eV": -4.2, "upper_mark_eV": -0.8}, "As 4s": {"electrons_per_atom": 1.7, "centre_eV": -9.89, "lower_mark_eV": -11.7, "upper_mark_eV": -7.6}, "As 4p": {"electrons_per_atom": 4.6, "centre_eV": -1.7, "lower_mark_eV": -4.1, "upper_mark_eV": -0.9}}, "states_at_the_fermi_level_per_eV_per_atom": 0.51, "mean_states_per_eV_per_atom_in_ranges_from_the_fermi_level": {"−1.5 to 0 eV": 0.61, "−0.3 to 0 eV": 0.59, "0 to 0.3 eV": 0.26, "0 to 1.5 eV": 0.31}, "shares_at_the_fermi_level_percent": {"Ba 5d": 27, "Sb 5p": 24, "In 5p": 22, "As 4p": 13, "In 5s": 8, "Sb 5s": 1, "the rest": 5}, "states_at_the_fermi_level_per_eV_per_atom_of_its_element": {"Ba 5d": 0.35, "In 5s": 0.2, "In 5p": 0.56, "Sb 5s": 0.014, "Sb 5p": 0.62, "As 4s": 0.006, "As 4p": 0.33}}, "structure": {"cell": {"a": 8.29, "b": 4.619, "c": 10.133, "beta": 110.36}, "sites": [["Ba", "2e", 0.1478, 0.25, 0.3883], ["Ba", "2e", 0.2499, 0.25, 0.9811], ["In", "2e", 0.5146, 0.25, 0.676], ["Sb", "2e", 0.6861, 0.25, 0.2816], ["As", "2e", 0.839, 0.25, 0.8291]], "relaxed_in": "r²SCAN+rVV10", "starting_structure": "a calculated one from the Alexandria database"}, "ground_state": {"method": "r²SCAN+rVV10", "program": "our DFT code", "energy_above_hull_meV_per_atom": 93, "magnetic_order": "none"}, "notes_on_the_results": {"notes": ["Part of In 5p lies far down, among the s bands, which pull its lower mark down to −10.1 eV, and can pull its centre too, which comes out at −3.20 eV, so neither is given as a value.", "Within 1.5 eV of the Fermi level the density of states, per eV and atom and averaged over about 0.1 eV, is highest (1.60) at the lower end of that range. Within 1.5 eV of the Fermi level it is lowest (0.058) at −0.50 eV."]}, "run_times": {"this_property": ["Our DFT code, r²SCAN+rVV10 single point with density of states, 2 runs (10 atoms, 160 k-points, 882-point k-mesh for the density of states): 42 to 58 s each on 16 vCPUs (AMD EPYC).", "Of these, the runs added for the analysis of the shells (methods run: r²SCAN+rVV10) used 11 vCPU-minutes.", "Of these, the runs added for the analysis of the Fermi level (methods run: r²SCAN+rVV10) used 15 vCPU-minutes.", "A calculation may also rest on runs that weren't added for it."]}}